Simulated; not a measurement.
{"formula": "C14H8Cd3N10S6", "space_group": "P-1", "property": "band gap under pressure", "method": {"name": "r²SCAN+rVV10, from cells of slightly less and more volume with the shape and atoms relaxed, at 0 K", "program": "dft", "known_error": "In our tests of r²SCAN on nine mostly stiff crystals without moments, the gap's dE/d ln V was on average 1.0 eV from the measured one and its dE/dP 7 meV per GPa, though a soft crystal's error per GPa can be many times that."}, "notes": ["The remaining notes are on the crystal's structure and ground state.", "The gap in r²SCAN+rVV10 is typically 20 to 30% too narrow, by our tests."], "values": {"gap_slope_with_pressure_meV_per_GPa": -90.9, "gap_slope_with_log_volume_eV": 1.36, "least_direct_gap_slope_with_log_volume_eV": 1.44, "hydrostatic_bulk_modulus_GPa": 15.0}, "structure": {"cell": {"a": 6.784, "b": 9.188, "c": 10.599, "alpha": 107.84, "beta": 91.27, "gamma": 104.22}, "sites": [["Cd", "1a", 0, 0, 0], ["Cd", "1e", 0.5, 0.5, 0], ["Cd", "1f", 0.5, 0, 0.5], ["C", "2i", 0.1277, 0.2928, 0.2889], ["C", "2i", 0.2127, 0.3683, 0.4198], ["C", "2i", 0.2471, 0.6643, 0.2517], ["C", "2i", 0.2642, 0.0863, 0.2784], ["C", "2i", 0.2621, 0.1377, 0.7741], ["C", "2i", 0.3074, 0.7693, 0.8991], ["C", "2i", 0.3213, 0.2897, 0.4752], ["N", "2i", 0.1525, 0.1514, 0.2187], ["N", "2i", 0.258, 0.882, 0.9607], ["N", "2i", 0.3006, 0.6025, 0.1493], ["N", "2i", 0.3268, 0.0632, 0.6824], ["N", "2i", 0.3473, 0.1493, 0.4043], ["H", "2i", 0.0378, 0.3454, 0.2387], ["H", "2i", 0.193, 0.4828, 0.4764], ["H", "2i", 0.2885, 0.9736, 0.2201], ["H", "2i", 0.3887, 0.338, 0.5782], ["S", "2i", 0.1662, 0.2415, 0.9002], ["S", "2i", 0.1685, 0.7476, 0.3935], ["S", "2i", 0.3728, 0.6129, 0.8095]], "relaxed_in": "r²SCAN+rVV10", "starting_structure": "a measured one from the Crystallography Open Database"}, "ground_state": {"method": "r²SCAN+rVV10", "program": "dft", "energy_above_hull_meV_per_atom": 264, "band_gap_eV": 2.79, "magnetic_order": "none"}, "notes_on_the_results": {"notes": ["With 2% less and more volume (steps of 0.02 in ln V), and the shape and atoms relaxed, the pressure changes by +0.33 and −0.27 GPa, which is a bulk modulus of 15.0 GPa. Each 1% of volume changes a by 0.65%, b by 0.21% and c by 0.07%, and the angles too.", "The r²SCAN+rVV10 gap changes by −28 meV when squeezed and by +27 meV when stretched, so dE/d ln V is 1.36 eV and dE/dP is −90.9 meV per GPa.", "The least direct gap changes by −29 meV when squeezed and by +28 meV when stretched, so its dE/d ln V is 1.44 eV and its dE/dP is −96.4 meV per GPa."]}, "run_times": {"this_property": ["r²SCAN+rVV10 relaxation in a fixed cell, 9 runs (41 atoms, 72 k-points): from 35 s (4 steps) to 1.8 min (7 steps) on 16 vCPUs, summing to 9.7 min.", "r²SCAN+rVV10 single point with band energies, 3 runs (41 atoms, 24 k-points, bands at 51 k-points): 19 to 44 s each on 16 vCPUs, summing to 84 s.", "Together these used 3.0 vCPU-hours."]}}